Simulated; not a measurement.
{"material": "amorphous Si₇₅P₁₁Mg₈K₆ oxide", "nominal_atomic_percent": {"K": 2.08, "Mg": 2.77, "O": 65.34, "P": 3.81, "Si": 26.0}, "how_its_cells_were_made": "The learned potential PET-MAD-S 1.6 cooled 6 melts of about 100 atoms (starting temperature 4200 to 4500 K) at 93 to 99 K/ps, with its pressure corrected to DFT's, to 45% of their starting temperature, and then to 300 K in a few ps. VASP, in r²SCAN+rVV10 without spin, then relaxed each glass's atoms and volume at 0 K. Springs kept the hot anions from pairing. So fast a quench leaves more disorder than a real glass has, and the composition may really crystallise or unmix.", "cell": "Number 1 of 6. One cell's values scatter about the glass's.", "atoms_in_the_cell": {"K": 2, "Mg": 3, "O": 66, "P": 4, "Si": 26}, "structure": {"method": "A learned potential's quench, last relaxed in r²SCAN+rVV10 by our DFT code.", "cubic_cell_side_angstrom": 11.628, "positions_angstrom": {"K": [[9.03, 0.54, 4.38], [5.68, 8.56, 3.13]], "Mg": [[5.32, 10.54, 8.37], [4.89, 3.13, 4.21], [3.88, 7.79, 6.98]], "O": [[11.38, 0.76, 10.5], [9.03, 3.92, 10.27], [8.16, 6.15, 0.21], [10.78, 3.54, 4.67], [7.6, 7.57, 7.17], [9.57, 5.56, 3.41], [7.57, 6.52, 4.8], [1.23, 2.91, 0.75], [11.08, 10.13, 0.23], [3.28, 3.07, 10.89], [3.68, 10.04, 0.89], [8.08, 8.84, 2.46], [0.94, 2.3, 3.29], [7.2, 1.38, 2.07], [10.45, 8.13, 1.84], [10.12, 10.28, 3.11], [1.59, 11.53, 0.59], [8.82, 11.23, 6.73], [2.72, 0.69, 7.22], [9.7, 6.66, 8.5], [7.71, 3.58, 0.81], [4.79, 9.61, 10.17], [9.93, 6.12, 5.93], [8.54, 3.13, 3.34], [6.73, 5.15, 10.26], [3.04, 7.71, 10.89], [1.33, 9.19, 1.79], [5.99, 11.14, 0.46], [9.35, 9.21, 8.2], [3.77, 9.79, 7.39], [2.62, 11.16, 3.01], [4.81, 1.75, 1.02], [5.98, 3.69, 2.82], [5.35, 3.45, 8.03], [7.69, 7.76, 9.77], [2.05, 5.36, 0.04], [9.36, 11.43, 9.19], [7.19, 10.36, 8.51], [0.97, 3.8, 9.88], [2.69, 6.48, 6.17], [1.36, 6.34, 9.35], [1.49, 10.72, 5.99], [1.73, 4.09, 5.17], [5.62, 7.38, 11.27], [6.31, 3.11, 5.7], [4.06, 11.0, 5.16], [5.22, 11.54, 2.94], [5.52, 0.91, 8.13], [8.95, 4.31, 7.61], [11.08, 1.07, 1.42], [3.65, 1.77, 4.09], [5.66, 2.35, 10.21], [7.54, 2.36, 8.63], [6.23, 5.42, 6.84], [10.72, 3.65, 2.02], [0.61, 1.74, 5.86], [4.19, 4.25, 5.91], [5.36, 7.69, 5.7], [11.48, 4.91, 7.71], [0.5, 7.61, 11.52], [4.63, 7.4, 8.73], [10.16, 2.22, 8.65], [9.71, 8.06, 4.21], [0.1, 0.27, 7.97], [3.97, 0.38, 10.63], [2.35, 4.37, 7.75]], "P": [[9.51, 8.95, 2.88], [5.6, 4.06, 6.59], [8.61, 10.61, 8.05], [6.02, 2.17, 8.72]], "Si": [[4.49, 7.93, 10.19], [11.63, 0.03, 0.28], [2.28, 10.48, 1.61], [8.94, 3.23, 8.81], [0.67, 2.92, 4.77], [0.18, 2.46, 1.87], [6.64, 6.89, 6.09], [1.73, 6.77, 10.88], [1.13, 0.52, 6.76], [8.57, 7.81, 8.43], [2.64, 4.92, 6.24], [1.87, 3.8, 11.23], [9.18, 6.59, 4.58], [5.86, 0.63, 1.64], [7.95, 4.61, 11.27], [3.08, 10.88, 6.44], [9.9, 4.0, 3.37], [3.84, 0.24, 3.8], [7.01, 6.71, 10.78], [1.13, 4.88, 8.68], [0.0, 8.76, 0.94], [10.67, 0.75, 9.06], [4.6, 10.68, 11.37], [7.29, 3.03, 2.28], [4.34, 1.9, 11.12], [10.02, 5.52, 7.41]]}}, "density": {"method": "The volume that VASP's r²SCAN+rVV10 gave after the learned potential's quench.", "known_error": "It was 4% from the measured density (root mean square) in 45 oxide glasses and dense films.", "g_per_cm3": 2.18}, "thermal_conductivity": {"method": "Calculated by the harmonic theory of Allen and Feldman, in r²SCAN+rVV10 without spin, by our plane-wave PAW DFT code. That relaxed the cell's atoms again at its volume, to 0.003 eV/Å, and found its force constants by perturbation theory, at 500 eV and Γ. They were interpolated to 4×4×4 wavevectors, with the long-ranged forces of the Born charges. A mode's diffusivity sums its couplings to the others by the heat flux, and we gave that sum's delta function a Gaussian's standard deviation of 1.5 meV, which is four spacings of the lower half of the modes. The modes have Bose–Einstein statistics, and the structure is frozen at every temperature. Anharmonicity, the long free paths of sound waves, any electrons' heat and a film's interfaces are left out.", "known_error": "It usually reads low, and it failed its check on films. For about 55 bulk oxide glasses at room temperature, it gave a median 0.8 of the measured value, and 0.65 to 1.1 for eight in ten. About a quarter of those were measured as diffusivities, which we multiplied by our own heat capacities. For 19 oxide and nitride films the median was 0.8 too, but that range was 0.5 to 1.6, and it predicted the changes between one laboratory's films no better than assuming none. In–Zn and In–Ga–Zn oxides read 0.45 to 0.75, and no oxide of Hf or Zr could be checked. Other temperatures are nearly unchecked, and the cold values can be much lower still, as Si₃N₄'s was at 100 K.", "at_300_k_w_per_m_k": 0.802, "along_x_y_and_z_at_300_k_w_per_m_k": [0.766, 0.811, 0.828], "by_temperature_w_per_m_k": {"100 K": 0.412, "150 K": 0.564, "200 K": 0.669, "250 K": 0.745, "300 K": 0.802, "400 K": 0.881, "500 K": 0.931, "600 K": 0.965}}, "dielectric_response": {"method": "Perturbation theory in r²SCAN+rVV10 by our DFT code, on a shifted 2×2×2 mesh, with the ions' part from the harmonic modes at Γ. One soft mode can dominate that part in a cell.", "known_error": "These weren't themselves checked against measurements. In 356 oxide cells both constants were a median 2% above those of a method in VASP, whose static constant erred by about 25% against measured oxides. That one was 1.6 to 1.8 times too high for five of nine films with much La or Zr, and only 0.4 to 0.6 of the four highest measured constants, those of Nb₂O₅, SrTa₂O₆, LaLuO₃ and a bismuth borate.", "electronic_dielectric_constant": 2.12, "static_dielectric_constant": 4.71, "mean_born_charges_e": {"K": 1.21, "Mg": 1.95, "O": -1.56, "P": 3.35, "Si": 3.12}}, "run_times": ["r²SCAN+rVV10 relaxation, perturbation theory with a field and Allen–Feldman sums in our DFT code (101 atoms): 552 s on 16 vCPUs (AMD EPYC)."]}